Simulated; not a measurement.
{"formula": "InAl2Sb3", "space_group": "Cc", "property": "surface energy and band edges", "of": {"face": "(1 1 -1)", "terminations": ["2 Sb, with InAl at 0.42 Å beneath it as cut", "InAl, with Sb at 0.49 Å beneath it as cut"]}, "method": {"name": "r²SCAN+rVV10 on a slab", "program": "dft"}, "notes": ["The cut breaks 4.6 Al–Sb (2.66 to 2.67 Å) and 4.6 In–Sb (2.80 to 2.82 Å) bonds per nm², for the two new faces together.", "The slab's two sides differ, so its energy and stress are their means, and any pair of numbers is in the order of the terminations.", "The slab is bare and stoichiometric. A learned potential (PET-OMat) chose its cut.", "The values leave out spin–orbit coupling.", "The remaining notes are on the crystal's structure and ground state.", "The gap in r²SCAN+rVV10 is typically 20 to 30% too narrow, by our tests.", "With spin–orbit coupling a gap in r²SCAN+rVV10 is usually too narrow, so it needn't be nearer the real one than the gap without."], "caution": "Some of these results are doubtful; see the notes after them.", "structure": {"cell": {"a": 7.675, "b": 13.308, "c": 7.675, "beta": 109.31}, "sites": [["In", "4a", 0, 0.0856, 0], ["Al", "4a", 0.0003, 0.253, 0.5006], ["Al", "4a", 0.0006, 0.4171, 1.0001], ["Sb", "4a", 0.1111, 0.4177, 0.3686], ["Sb", "4a", 0.1311, 0.2583, 0.8701], ["Sb", "4a", 0.1344, 0.0909, 0.3869]], "relaxed_in": "r²SCAN+rVV10", "starting_structure": "a calculated one from the Alexandria database", "slab": {"atoms": 36, "thickness_A": 17.0, "surface_cell": {"a": 7.68, "b": 8.88, "gamma": 106.8}}}, "values": {"mean_surface_energy_J_per_m2": null, "ionisation_energy_eV": null, "electron_affinity_eV": null}, "ground_state": {"method": "r²SCAN+rVV10", "program": "dft", "energy_above_hull_meV_per_atom": 1, "magnetic_order": "none"}, "notes_on_the_results": {"notes": ["As cut, the slab has an electric field inside, from a polar cut or from charge that passes between its sides, and it wasn't relaxed. Another termination of this face needn't have one. Such a field tilts a slab's levels, and makes its energy depend on its thickness. So its figures are unreliable, and none is given as a value."], "on_the_method": {"known_error": "None applies, since it gives no value."}}, "run_times": {"this_property": ["The learned potential PET-OMat, first guess at the structure, which DFT may not use (12 atoms): 7 s on 4 vCPUs (AMD EPYC).", "The learned potential PET-OMat, screening and relaxations of candidate slabs, 5 runs (at most 128 atoms): from 61 s (1 face) to 5.6 min (15 faces) on 16 vCPUs, summing to 10 min.", "r²SCAN+rVV10 relaxation in a fixed cell, 6 runs (cell with vacuum): from 32 s (24 atoms, 9 k-points, 4 steps) to 7.3 min (120 atoms, 6 k-points, 8 steps) on 16 vCPUs (AMD EPYC), summing to 16 min.", "r²SCAN+rVV10 single point, 32 runs: from 14 s (24 atoms, 24 k-points) to 10 min (120 atoms, 24 k-points, cell with vacuum) on 16 vCPUs, summing to 57 min.", "r²SCAN+rVV10 single point, 6 runs: from 15 s (12 atoms, 36 k-points) to 29 s (24 atoms, 4 k-points, cell with vacuum) on 4 vCPUs (AMD EPYC), summing to 1.9 min.", "r²SCAN+rVV10 single point with band energies, 3 runs (cell with vacuum): from 50 s (36 atoms, 9 k-points, bands at 20 k-points) to 7.3 min (120 atoms, 6 k-points, bands at 14 k-points) on 16 vCPUs (AMD EPYC), summing to 10 min.", "r²SCAN+rVV10 single point with band energies, 2 runs (12 atoms, bands at 1 k-point): 12 s (3×3×3 k-mesh) and 16 s (36 k-points) on 4 vCPUs (AMD EPYC).", "HSE06 single point with band energies (12 atoms, 36 k-points, bands at 2 k-points): 33 s on 16 vCPUs (AMD EPYC).", "HSE06 single point, 2 runs (cell with vacuum): 5.0 min (24 atoms, 4 k-points) and 26 min (36 atoms, 6 k-points) on 16 vCPUs (AMD EPYC).", "HSE06 single point (72 atoms, 4 k-points, cell with vacuum): 38 min on 32 vCPUs (AMD EPYC).", "Together these used 54 vCPU-hours.", "These runs were for 8 cuts of its faces together."]}}